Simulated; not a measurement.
{"step": "CH3C(CH3)N* + O* → CH3C(CH2)N* + OH*", "face": "W(110)", "about": "Part of a network of reactions for the thermal atomic layer deposition of W on itself. The slab was cut from the crystal at rev-vdW-DF2's lattice (a = 3.172 Å), and is 6.7 Å thick, with its lowest 50% of atoms held. In rev-vdW-DF2's tests of this slab with Cl, CO and an adatom, a finer k-mesh than the energies' moved an energy of adsorption by up to 0.04 eV (2.1%), a wider cell (where the site was the same) by 0.010 eV (0.5%), and more held layers by 0.02 eV (0.8%), where the percentages are of those energies' mean size.", "method": "Plane-wave PAW DFT in our DFT code. rev-vdW-DF2 made the structures and vibrations, from starts that learned potentials proposed, and r²SCAN+rVV10, optB88-vdW and RPBE are single points on those structures. optB88-vdW is close kin to rev-vdW-DF2, so their agreement shows little, and RPBE has no dispersion, so it binds large fragments too weakly. A star marks what is adsorbed. Each fragment is alone in its cell on a clean face, where a film that grows is crowded and rough. Energies are electronic, with no zero-point energy unless they say so. The slab is W64, with its lowest 32 atoms held, in a cell of 1.14 nm² by 25 Å, with a dipole correction. Its k-mesh is 3×3 for structures and 3×3 for energies, which are extrapolated from a Gaussian smearing of 0.2 eV. Each energy had a search for lower electronic states. rev-vdW-DF2's also tested for a magnet, and the other methods have spin only where it found one. Wavenumbers are with the slab held still, so by the reduced mass the stretch of a bond to one of its atoms is too low, by up to about half where that atom is much the lighter. Reactants and products are each at their lowest found, and apart, from runs that aren't among those timed here. Atoms count as bonded within 1.22 times the sum of their covalent radii plus 0.1 Å, and hollows of different stacking aren't told apart.", "search": "The learned potential PET-MAD began 18 scans and 40 guesses with the bonds half made, and refined the lowest, which it also tried at 24 other places. Another learned potential climbed from 32 copies of the lowest tops. DFT tried 3 of the lowest paths, and a lower one may exist. Moves between sites and conformers are taken to be faster than the step. One calculator jumped between all these structures, which is the likely cause of any warning on its trajectory's energy.", "known_errors": ["Against 15 barriers of small molecules on Ru, Rh, Ir and NiAl, derived from measurements (three are those of functionals that match molecular beams, one of them RPBE), the mean absolute error was 0.41 eV (46% of the mean size) in rev-vdW-DF2, 0.50 (55%) in r²SCAN+rVV10, 0.35 (39%) in optB88-vdW and 0.16 (18%) in RPBE. On average rev-vdW-DF2 put the 7 from the gas 0.56 eV (77%) too low, the 5 splittings on the surface 0.29 eV (31%) too low and the 3 recombinations 0.28 eV (22%) too high. In rev-vdW-DF2, 29 differences between them of over 0.2 eV (0.87 on average) were 58% off, and 86% had the right sign. So rev-vdW-DF2 missed our pass mark (0.2 eV and 25%, with differences under 50% off and 85% right in sign). RPBE met it. Trends between faces are barely tested. No measured case had a halogen, a precursor or a large ligand, or was on Mo or a silicide.", "A random 162 steps were searched again on PET-MAD alone, about three times as hard and from another seed. In rev-vdW-DF2 its top was over 0.1 eV lower (about 14% of a typical barrier) in 24, and that much higher in 11. Only 10 of the lower ones were converged saddles that lead to the products, and those were at most 0.5 eV lower.", "As a test of the program alone, VASP made r²SCAN+rVV10 single points on the same structures for 1099 steps of smaller fragments without spin. Its barriers differed from our DFT code's by a mean 0.004 eV (0.6% of their mean size), and by at most 0.03."], "outcome": "The top is a saddle that was converged on DFT's forces, with a negative curvature along its mode. DFT relaxations from its two sides gave the structures before and after it. Those could stop at 0.05 eV/Å, so either may be a shelf and no true minimum.", "top_above_the_reactants_eV": {"rev-vdW-DF2": 1.31, "r²SCAN+rVV10": 1.35, "optB88-vdW": 1.39, "RPBE": 1.42, "range": "0.11 eV, 8% of their mean size (0.08 eV without RPBE)"}, "reaction_energy_eV": {"rev-vdW-DF2": 0.58, "r²SCAN+rVV10": 0.51, "optB88-vdW": 0.69, "RPBE": 0.71, "range": "0.20 eV, 32% of their mean size (0.18 eV without RPBE)", "signs": "agree"}, "rates": {"about": "By transition-state theory, at kT/h over the highest in free energy of the top and the two sides, with no tunnelling, diffusion or count of equivalent paths. Where two fragments meet, a constant is per site, and is to be multiplied by both coverages. The adsorbate's atoms vibrate harmonically on a rigid slab, with imaginary modes and those under 50 cm⁻¹ raised to that, which understates the entropy of what is loosely bound.", "°C": [200, 300, 400], "forward": {"rev-vdW-DF2_zero_point_change_to_the_top_eV": -0.12, "rev-vdW-DF2_prefactor_over_the_top_at_300_°C_per_s": "2.2e+12", "log10_rate_constant_per_s": {"rev-vdW-DF2": [-0.3, 1.9, 3.5], "r²SCAN+rVV10": [-0.8, 1.5, 3.1], "optB88-vdW": [-1.3, 1.1, 2.8], "RPBE": [-1.5, 0.9, 2.7], "range": [1.2, 1.0, 0.8], "range_without_RPBE": [1.0, 0.8, 0.7]}}, "backward": {"rev-vdW-DF2_zero_point_change_to_the_top_eV": -0.1, "rev-vdW-DF2_prefactor_over_the_top_at_300_°C_per_s": "5.1e+12", "log10_rate_constant_per_s": {"rev-vdW-DF2": [6.0, 7.2, 8.0], "r²SCAN+rVV10": [4.8, 6.2, 7.2], "optB88-vdW": [6.3, 7.4, 8.2], "RPBE": [6.2, 7.4, 8.2], "range": [1.5, 1.2, 1.0], "range_without_RPBE": [1.5, 1.2, 1.0]}}}, "in_rev-vdW-DF2": {"apart": {"CH3C(CH3)N*": "C to 1 W; N to 3 W", "O*": "O to 3 W", "CH3C(CH2)N*": "C to 2 W; H to 1 W; C to 1 W; N to 3 W", "OH*": "O to 3 W"}, "along_the_path": {"before": {"eV_against_the_top_on_the_structures_mesh": -1.21, "parting_C6–H9_Å": 1.1, "forming_H9–O11_Å": 2.31, "bonded": "C to 1 W; N to 3 W; O to 3 W"}, "top": {"eV_against_the_top_on_the_structures_mesh": 0.0, "parting_C6–H9_Å": 1.5, "forming_H9–O11_Å": 1.17, "bonded": "C to 1 W (×2); H to 1 W; N to 3 W; O to 3 W"}, "after": {"eV_against_the_top_on_the_structures_mesh": -0.28, "parting_C6–H9_Å": 2.35, "forming_H9–O11_Å": 0.98, "bonded": "C to 1 W (×2); N to 3 W; O to 2 W"}}, "at_the_top": {"bonds_to_the_slab_Å": {"C5–W(s)": [2.27], "C6–W(s)": [2.4], "H9–W(s)": [2.04], "N10–W(s)": [2.06, 2.06, 2.22], "O11–W(s)": [2.07, 2.1, 2.35]}, "own_bonds_Å": {"C1–C5": 1.51, "C5–C6": 1.51, "C5–N10": 1.4, "H9–O11": 1.17}, "bader_charge_e": -2.06, "bader_charges_e": {"C1": 0.03, "C5": 0.22, "C6": -0.38, "N10": -1.3, "O11": -1.16}, "work_function_eV": {"clean": 5.02, "with_it": 4.55}, "d_band_centre_of_the_bonded_atoms_when_clean_eV": 0.0, "largest_move_of_a_slab_atom_Å": 0.17, "wavenumbers_cm-1": "1046i 127 152 193 226 269 333 341 348 381 472 506 573 580 669 819 942 974 1005 1066 1119 1180 1231 1343 1373 1417 1421 1559 2792 2889 2978 2990 3020", "structure_Å": "C1 0.00 0.00 3.25; H2 -1.00 -0.33 3.56; H3 0.58 -0.88 2.95; H4 0.50 0.46 4.13; C5 -0.09 1.01 2.14; C6 -0.88 2.27 2.42; H7 -0.29 2.89 3.14; H8 -1.83 2.03 2.91; H9 -0.93 3.69 1.91; N10 1.04 1.20 1.33; O11 -1.03 4.74 1.40; W(s) -0.50 0.25 0.05; W(s) -1.48 2.81 0.15; W(s) 2.31 0.16 0.07; W(s) 1.39 2.77 0.03; W(s) -2.39 5.46 0.03; W(s) 0.46 5.35 0.05"}}, "run_times": ["a search for a fragment's poses with the learned potential PET-MAD (74 atoms): 420 s on 16 vCPUs (Intel Xeon).", "a search for a step's saddles with the learned potential PET-MAD (75 atoms): 865 s on 16 vCPUs (Intel Xeon).", "rev-vdW-DF2 search for a saddle and its ends in our DFT code, with the learned potential PET-MAD choosing the steps (75 atoms): 1,947 s on 16 vCPUs (Intel Xeon).", "rev-vdW-DF2 relaxation of a slab in our DFT code (64 atoms): 78 s on 16 vCPUs (Intel Xeon).", "rev-vdW-DF2 single point on a slab in our DFT code, with a search for lower electronic states, 3 runs (64 to 75 atoms): 122 to 405 s each on 16 vCPUs (AMD EPYC, Intel Xeon).", "r²SCAN+rVV10 single point on a slab in our DFT code, with a search for lower electronic states, 2 runs (64 to 75 atoms): 151 to 177 s each on 16 vCPUs (AMD EPYC).", "optB88-vdW single point on a slab in our DFT code, with a search for lower electronic states, 2 runs (64 to 75 atoms): 45 to 155 s each on 16 vCPUs (AMD EPYC, Intel Xeon).", "RPBE single point on a slab in our DFT code, with a search for lower electronic states, 2 runs (64 to 75 atoms): 29 to 71 s each on 16 vCPUs (AMD EPYC, Intel Xeon).", "searches for saddles and their ends with a learned potential, and not DFT (75 atoms): 6 s on one shared H100.", "rev-vdW-DF2 force constants of an adsorbate by finite differences in our DFT code, 2 runs (75 atoms): 1,262 to 2,182 s each on 16 vCPUs (Intel Xeon)."]}